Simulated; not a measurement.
{"formula": "Ba4Zr3TiO12", "space_group": "I4mm", "property": "refractive index and optical absorption", "method": {"name": "r²SCAN by independent particles, moved to HSE06's gap, without excitons, local fields, phonons or spin–orbit coupling", "program": "dft", "known_error": "In our tests on 54 crystals with direct gaps over 1.2 eV, it missed the refractive index measured below the gap by 3% on average, while Abbe numbers were about a quarter too high, and absorption near the edge was often only half the measured."}, "notes": ["The onsets share the error of HSE06's gap. In our tests on 35 oxides of early transition metals to which it gave over 4 eV, HSE06's gap was always wider than the measured one, mostly an edge of absorption, by 1.0 eV on average.", "The remaining notes are on the crystal's structure and ground state.", "In a wide-gap oxide of Ti, V, Nb, Ta, Mo or W, the gap in r²SCAN is typically 0 to 15% below the measured edge of absorption, by our tests."], "values": {"refractive_index_at_long_wavelengths": 2.09, "electronic_permittivity": 4.36, "refractive_index_at_589_nm": 2.14, "birefringence_at_long_wavelengths": 0.004, "birefringence_at_589_nm": 0.005, "abbe_number": 30, "onset_of_direct_absorption_at_1_per_μm_eV": 4.43, "onset_above_band_gap_eV": 0.28, "onset_of_direct_absorption_at_10_per_μm_eV": 4.88, "direct_absorption_at_589_nm_per_μm": 0, "efficiency_of_an_ideal_solar_cell_0.5_μm_thick_by_direct_absorption_percent": 0.0}, "structure": {"cell": {"a": 8.302, "c": 8.323}, "sites": [["Ba", "8c", 0.2495, 0.2495, 0], ["Zr", "2a", 0, 0, 0.2465], ["Zr", "4b", 0, 0.5, 0.2521], ["Ti", "2a", 0, 0, 0.7446], ["O", "2a", 0, 0, -0.0012], ["O", "2a", 0, 0, 0.5141], ["O", "4b", 0, 0.5, 0.0032], ["O", "8d", 0.2421, 0, 0.7533], ["O", "8d", 0.25, 0, 0.2558]], "relaxed_in": "r²SCAN", "starting_structure": "an ordered model of a disordered alloy, made by putting other elements into a structure from the Materials Project or the Crystallography Open Database and relaxing it with the learned potential PET-OMat"}, "ground_state": {"method": "r²SCAN", "program": "dft", "energy_above_hull_meV_per_atom": 10, "magnetic_order": "none"}, "notes_on_the_results": {"notes": ["Every transition is moved up by 1.05 eV, which makes the least direct gap 4.21 eV, as in HSE06. The band gap in HSE06 is 4.15 eV, and without phonons nothing is absorbed between the two.", "The transition across r²SCAN's least direct gap, at Γ, is forbidden or nearly so: its Kane energy 2|p|²/m is under 0.01 eV. The first transition at that point whose mean Kane energy is 1 eV or more lies 0.21 eV higher.", "The polarisations' onsets lie close together: their spread, from where one reaches 1 per μm to where all do, is 0.04 eV.", "Up to 11 eV, the mean ε₂, smoothed, has peaks of 4.3 at 5.6 eV, 7.3 at 7.7 eV and 5.2 at 10.0 eV."]}, "run_times": {"this_property": ["HSE06 single point with band energies (20 atoms, 3×3×3 k-mesh, bands at 4 k-points): 48 s on 16 vCPUs (AMD EPYC).", "r²SCAN single point with independent-particle optics, 2 runs (20 atoms, 4×4×4 k-mesh): 25 s (1 k-point for the optics, 72 empty bands) and 8.6 min (102 empty bands) on 4 vCPUs (AMD EPYC).", "Together these used 49 vCPU-minutes."]}}